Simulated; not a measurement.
{"subject": "A step of wet etching: the Si–O bond of Si(NH₂)₃–OSiH₃, attacked in water by two HF, with 3 further water molecules", "context": "The cluster is a free molecule that stands for one site of silicon oxynitride, with no lattice to hold it. The etchant is met in concentrated HF. Clusters and etchants are crossed systematically, so this needn't be a workable etch, and one step's rate isn't a film's etch rate.", "cluster_smiles": "N[Si:1](N)(N)[O:2][SiH3]", "etchant_smiles": "[FH:3].F", "numbered_atoms": "1 is the centre, 2 leaves it, and 3 or an atom like it attacks. Protons on N, O, S and halogens are free to move, so the names are of the starting forms.", "total_charge": 0, "method": {"search": "A learned potential (OrbMol-v2), with a correction for the solvent that we fitted to DFT, searched at random for the complexes, intermediates and saddles, with protons passing directly or by way of the other molecules. It kept only paths on which the named etchant breaks the named bond, though a water may bind the centre too, and which leave the cluster's other bonds whole. So an attack by another of the molecules, on another bond or on a capping group may be faster. Most of that search ran on a quicker network that we taught to copy the potential, which then refined the lowest. All structures are closed shells, so no path by way of radicals, or of the solid's own electrons and holes, was searched.", "structures_and_vibrations": "B3LYP-D4 in PySCF, in a C-PCM continuum of water with SMD's radii (but at least 2 Å for metals), then converged the lowest candidates, followed each saddle downhill to both its ends by relaxations in short steps, and gave the vibrations, by differences of its forces. Its basis is def2-SVP on H to F, and def2-TZVP on heavier atoms without the main groups' f functions, with diffuse functions on N, chalcogens and halogens. Every structure, vibration and energy here is from DFT or beyond. ", "energies": "Final energies are single points by PySCF, in the def2-TZVPD basis with density fitting, in SMD's continuum of water at 25 °C, with SMD18's radii for Br and I and at least 2 Å for each metal. Elements past Kr have def2's scalar-relativistic core potentials, and there is no other relativity, no spin–orbit coupling and no counterpoise correction. The second continuum is C-PCM, with 1.2 times the van der Waals radii (1.32 Å for H, and at least 2.4 Å for metals) and no surface tensions. The values in a vacuum are on the same structures. There most ions with two or more negative charges don't bind their last electrons, which only the basis holds in. CCSD(T) is a composite estimate of its basis limit in a vacuum, with ωB97M-V's solvation energy added: Hartree–Fock in quadruple zeta, MP2's correlation extrapolated from triple and quadruple zeta (both by PySCF), and Psi4's DLPNO-CCSD(T) less its local MP2 in triple zeta, with its normal cut-offs, but for a tight one on pairs and looser ones on triples. The bases are jun-cc-pV(n+d)Z for H, B to F and Al to Cl, cc-pwCVnZ for the d block, and aug-cc-pwCVnZ less its highest diffuse shell for the heavier p block, with core potentials from Cu on. The d block's outer cores and the heavier p block's d shells are correlated, and other cores are frozen. On 14 small reactions of ours, the local approximation was 0.014 eV (0.6% of their mean size) from canonical CCSD(T) on average, and at most 0.04 eV (3%), and bound every complex a little too weakly.", "charges_and_bond_orders": "Charges, Wiberg's bond orders (both in intrinsic atomic orbitals) and frontier levels are ωB97M-V's in SMD. Atoms are numbered by their lines in that point's own structure, and angles are in degrees.", "free_energies": "A free energy adds to each method's energy the zero-point and thermal terms of a rigid rotor and harmonic oscillator, with Grimme's free-rotor entropy for soft modes, at 1 mol/L. Each state is the lowest arrangement that was found for it, with no symmetry number or entropy of conformers, so values are for one bond. Changes of conformer and of hydrogen bonds, the moves of protons away from an intermediate's centre or within the reactants' and products' complexes, and a metal's uptake of water are all taken to be fast.", "barriers_and_rates": "The barrier is the largest rise in free energy along the path, from the separate reactants, their complex, or any intermediate that is reached before that rise's top. B3LYP-D4, with estimated thermal terms, judges which minima off the path are so reached. But where such a minimum seemed deep enough to raise the barrier, and its way in lay within about 30 kJ/mol of that top, ωB97M-V at 25 °C settles it for all methods. Every method's barrier is along the path that is lowest by ωB97M-V, which needn't be its own lowest. Rates are Eyring's, with no tunnelling or recrossing. The continuum is that of pure water at 25 °C at every temperature, which is a rough stand-in for a hot or concentrated bath, and its own entropy is counted in the energy. Bringing molecules together costs a gas's entropy here, so a barrier from the separate reactants probably grows too fast with temperature, by roughly 15 kJ/mol in 100 K, and these rates give no reliable activation energy."}, "known_errors": "These calculations missed their check against measurements, in every method. On 31 measured rates of molecules in water, ωB97M-V's barriers are 13 kJ/mol (17%) off on average, which is over a hundredfold in rate. It orders 49 of 53 clearly different pairs of molecules' rates rightly, but its differences are about as far off as the measured ones are large. Against 19 etch rates of Si, Ge and their compounds, each taken as one site's barrier, it's 27 kJ/mol (30%) off, and orders only 16 of 21 clear pairs rightly, so it doesn't predict selectivities. Its 22 activation energies are 30 kJ/mol (51%) too low on average. No molecule tested an oxidation, fluoride's attack on Si, or any bond of Si or Ge but Si–O, and nothing tested HfO₂, ZrO₂, a low-k film or any III–V compound but AlN. For Si–O bonds, ωB97M-V's barriers are 13 kJ/mol (19%) too high on average for four methylsiloxanes with H₃O⁺ and OH⁻, but 30 (30%) too low against six etch rates of silica. In our own tests, three new searches in place of the one, with an earlier and less thorough way of following them up, moved 102 barriers by 4 kJ/mol (6%) on average, 13 of them by over 10, and by at most 26. Converging and vibrating the structures again in a triple-zeta basis on every atom moved 21 smaller cases' barriers by 1.2 kJ/mol (1.4%) on average, and by at most 4. The forces leave out the grid's response. Adding it, on a finer grid, moved 34 structures' free energies by 0.3 kJ/mol on average (0.4% of a typical barrier), and by at most 3.", "separate_reactants": {"about": "The zero of every level is the cluster alone at 1 mol/L, and the etchant together with its waters at 1 mol/L, each in the continuum. That leaves out the coming together of HF and HF from a dilute bath, whose free energy is +4 kJ/mol by ωB97M-V at 1 mol/L, from three waters round each.", "cluster": {"centre": "Si2", "centre's_charge": 1.79, "centre's_neighbours": [{"atoms": "Si2–O5", "group": "O(Si), which leaves", "length_ang": 1.659, "bond_order": 0.67, "charge": -1.03, "hydrogen_bonds_accepted": 0}, {"atoms": "Si2–N1", "group": "NH₂", "length_ang": 1.719, "bond_order": 0.79, "charge": -1.06, "hydrogen_bonds_accepted": 0, "angle_from_the_leaving_atom": 104}, {"atoms": "Si2–N3", "group": "NH₂", "length_ang": 1.704, "bond_order": 0.83, "charge": -1.06, "hydrogen_bonds_accepted": 0, "angle_from_the_leaving_atom": 118}, {"atoms": "Si2–N4", "group": "NH₂", "length_ang": 1.715, "bond_order": 0.81, "charge": -1.06, "hydrogen_bonds_accepted": 0, "angle_from_the_leaving_atom": 103}], "highest_filled_eV": -9.337, "lowest_empty_eV": 0.83}, "etchant_with_its_waters": {"molecules": "2 HF + 3 H₂O", "highest_filled_eV": -11.835}}, "mechanism": "associative: the centre takes a new group, and the bond breaks afterwards", "lowest_path_found": [{"point": "the reactants' complex", "molecules": "Si₂H₁₀N₃O⁺ + HF₂⁻ + 3 H₂O", "free_energy_at_25_C_kJ_per_mol": {"ωB97M-V": -8.9, "PBE0-D3(BJ)": -14.4, "r²SCAN-D4": -12.7, "LC-ωPBE-D3(BJ)": -14.3, "ωB97M-V in C-PCM": 1.5}, "energy_without_thermal_terms_by_ωB97M-V_kJ_per_mol": -71.8, "centre": "Si2", "centre's_charge": 1.84, "centre's_neighbours": [{"atoms": "Si2–O5", "group": "O(Si), which leaves", "length_ang": 1.619, "bond_order": 0.75, "charge": -1.01, "hydrogen_bonds_accepted": 0}, {"atoms": "Si2–N1", "group": "NH₂", "length_ang": 1.699, "bond_order": 0.85, "charge": -1.02, "hydrogen_bonds_accepted": 1, "angle_from_the_leaving_atom": 118}, {"atoms": "Si2–N3", "group": "NH₃", "length_ang": 1.825, "bond_order": 0.56, "charge": -0.82, "hydrogen_bonds_accepted": 0, "angle_from_the_leaving_atom": 102}, {"atoms": "Si2–N4", "group": "NH₂", "length_ang": 1.68, "bond_order": 0.88, "charge": -1.05, "hydrogen_bonds_accepted": 0, "angle_from_the_leaving_atom": 110}]}, {"point": "saddle 1", "what": "Between the two ends of its descents, Si2–F7 forms and H21 moves from F7 to F8.", "unstable_mode_per_cm": "57i", "that_mode_mostly_changes": ["Si2–F7"], "free_energy_at_25_C_kJ_per_mol": {"ωB97M-V": 3.0, "PBE0-D3(BJ)": 4.0, "r²SCAN-D4": -1.3, "LC-ωPBE-D3(BJ)": 2.2, "ωB97M-V in C-PCM": 9.9}, "energy_without_thermal_terms_by_ωB97M-V_kJ_per_mol": -63.4, "centre": "Si2", "centre's_charge": 1.82, "centre's_neighbours": [{"atoms": "Si2–O5", "group": "O(Si), which leaves", "length_ang": 1.622, "bond_order": 0.75, "charge": -1.0, "hydrogen_bonds_accepted": 0}, {"atoms": "Si2–N1", "group": "NH₂", "length_ang": 1.693, "bond_order": 0.86, "charge": -1.04, "hydrogen_bonds_accepted": 0, "angle_from_the_leaving_atom": 113}, {"atoms": "Si2–N3", "group": "NH₃", "length_ang": 1.844, "bond_order": 0.55, "charge": -0.79, "hydrogen_bonds_accepted": 0, "angle_from_the_leaving_atom": 102}, {"atoms": "Si2–N4", "group": "NH₂", "length_ang": 1.714, "bond_order": 0.8, "charge": -1.02, "hydrogen_bonds_accepted": 1, "angle_from_the_leaving_atom": 117}, {"atoms": "Si2–F7", "group": "FH", "length_ang": 2.635, "bond_order": 0.08, "charge": -0.62, "hydrogen_bonds_accepted": 0, "angle_from_the_leaving_atom": 79}], "other_changing_bonds": [{"atoms": "F7–H21", "length_ang": 1.136, "bond_order": 0.41}, {"atoms": "F8–H21", "length_ang": 1.146, "bond_order": 0.4}]}, {"point": "intermediate 1", "what": "an adduct", "molecules": "Si₂H₁₀N₃OF + HF + 3 H₂O", "free_energy_at_25_C_kJ_per_mol": {"ωB97M-V": -49.3, "PBE0-D3(BJ)": -50.4, "r²SCAN-D4": -55.4, "LC-ωPBE-D3(BJ)": -52.7, "ωB97M-V in C-PCM": -45.7}, "energy_without_thermal_terms_by_ωB97M-V_kJ_per_mol": -124.4, "centre": "Si2", "centre's_charge": 1.83, "centre's_neighbours": [{"atoms": "Si2–O5", "group": "O(Si), which leaves", "length_ang": 1.664, "bond_order": 0.68, "charge": -1.02, "hydrogen_bonds_accepted": 0}, {"atoms": "Si2–N1", "group": "NH₃", "length_ang": 1.969, "bond_order": 0.43, "charge": -0.78, "hydrogen_bonds_accepted": 0, "angle_from_the_leaving_atom": 87}, {"atoms": "Si2–N3", "group": "NH₂", "length_ang": 1.782, "bond_order": 0.67, "charge": -0.94, "hydrogen_bonds_accepted": 1, "angle_from_the_leaving_atom": 118}, {"atoms": "Si2–N4", "group": "NH₂", "length_ang": 1.736, "bond_order": 0.77, "charge": -1.01, "hydrogen_bonds_accepted": 1, "angle_from_the_leaving_atom": 119}, {"atoms": "Si2–F7", "group": "F", "length_ang": 1.714, "bond_order": 0.49, "charge": -0.64, "hydrogen_bonds_accepted": 0, "angle_from_the_leaving_atom": 93}]}, {"point": "saddle 2", "what": "Between the two ends of its descents, H14 moves from F8 to N3.", "unstable_mode_per_cm": "45i", "that_mode_mostly_changes": ["F8–H14", "N3–H14"], "free_energy_at_25_C_kJ_per_mol": {"ωB97M-V": -43.0, "PBE0-D3(BJ)": -44.4, "r²SCAN-D4": -48.5, "LC-ωPBE-D3(BJ)": -48.3, "ωB97M-V in C-PCM": -35.1}, "energy_without_thermal_terms_by_ωB97M-V_kJ_per_mol": -116.9, "centre": "Si2", "centre's_charge": 1.84, "centre's_neighbours": [{"atoms": "Si2–O5", "group": "O(Si), which leaves", "length_ang": 1.658, "bond_order": 0.69, "charge": -1.02, "hydrogen_bonds_accepted": 0}, {"atoms": "Si2–N1", "group": "NH₃", "length_ang": 1.965, "bond_order": 0.44, "charge": -0.78, "hydrogen_bonds_accepted": 0, "angle_from_the_leaving_atom": 87}, {"atoms": "Si2–N3", "group": "NH₃", "length_ang": 1.817, "bond_order": 0.6, "charge": -0.86, "hydrogen_bonds_accepted": 0, "angle_from_the_leaving_atom": 114}, {"atoms": "Si2–N4", "group": "NH₂", "length_ang": 1.727, "bond_order": 0.8, "charge": -1.0, "hydrogen_bonds_accepted": 1, "angle_from_the_leaving_atom": 122}, {"atoms": "Si2–F7", "group": "F", "length_ang": 1.706, "bond_order": 0.5, "charge": -0.64, "hydrogen_bonds_accepted": 0, "angle_from_the_leaving_atom": 93}], "other_changing_bonds": [{"atoms": "N3–H14", "length_ang": 1.188, "bond_order": 0.54}, {"atoms": "F8–H14", "length_ang": 1.259, "bond_order": 0.3}]}, {"point": "intermediate 2", "what": "an adduct", "molecules": "Si₂H₁₁N₃OF⁺ + F⁻ + 3 H₂O", "free_energy_at_25_C_kJ_per_mol": {"ωB97M-V": -74.4, "PBE0-D3(BJ)": -68.5, "r²SCAN-D4": -78.8, "LC-ωPBE-D3(BJ)": -75.9, "ωB97M-V in C-PCM": -65.4}, "energy_without_thermal_terms_by_ωB97M-V_kJ_per_mol": -155.5, "centre": "Si2", "centre's_charge": 1.84, "centre's_neighbours": [{"atoms": "Si2–O5", "group": "O(Si), which leaves", "length_ang": 1.642, "bond_order": 0.68, "charge": -1.02, "hydrogen_bonds_accepted": 0}, {"atoms": "Si2–N1", "group": "NH₃", "length_ang": 1.933, "bond_order": 0.47, "charge": -0.77, "hydrogen_bonds_accepted": 0, "angle_from_the_leaving_atom": 91}, {"atoms": "Si2–N3", "group": "NH₃", "length_ang": 1.926, "bond_order": 0.47, "charge": -0.77, "hydrogen_bonds_accepted": 0, "angle_from_the_leaving_atom": 89}, {"atoms": "Si2–N4", "group": "NH₂", "length_ang": 1.696, "bond_order": 0.87, "charge": -1.04, "hydrogen_bonds_accepted": 0, "angle_from_the_leaving_atom": 125}, {"atoms": "Si2–F8", "group": "F", "length_ang": 1.651, "bond_order": 0.56, "charge": -0.6, "hydrogen_bonds_accepted": 1, "angle_from_the_leaving_atom": 115}]}, {"point": "saddle 3", "what": "Between the two ends of its descents, Si2–F7 forms.", "unstable_mode_per_cm": "48i", "that_mode_mostly_changes": ["Si2–F7"], "free_energy_at_25_C_kJ_per_mol": {"ωB97M-V": -52.2, "PBE0-D3(BJ)": -41.5, "r²SCAN-D4": -54.9, "LC-ωPBE-D3(BJ)": -51.0, "ωB97M-V in C-PCM": -37.9}, "energy_without_thermal_terms_by_ωB97M-V_kJ_per_mol": -130.1, "centre": "Si2", "centre's_charge": 1.86, "centre's_neighbours": [{"atoms": "Si2–O5", "group": "O(Si), which leaves", "length_ang": 1.668, "bond_order": 0.67, "charge": -1.02, "hydrogen_bonds_accepted": 0}, {"atoms": "Si2–N1", "group": "NH₃", "length_ang": 1.921, "bond_order": 0.48, "charge": -0.76, "hydrogen_bonds_accepted": 0, "angle_from_the_leaving_atom": 89}, {"atoms": "Si2–N3", "group": "NH₃", "length_ang": 1.922, "bond_order": 0.47, "charge": -0.76, "hydrogen_bonds_accepted": 0, "angle_from_the_leaving_atom": 89}, {"atoms": "Si2–N4", "group": "NH₂", "length_ang": 1.706, "bond_order": 0.81, "charge": -1.06, "hydrogen_bonds_accepted": 0, "angle_from_the_leaving_atom": 104}, {"atoms": "Si2–F7", "group": "F", "length_ang": 2.801, "bond_order": 0.06, "charge": -0.65, "hydrogen_bonds_accepted": 3, "angle_from_the_leaving_atom": 77}, {"atoms": "Si2–F8", "group": "F", "length_ang": 1.676, "bond_order": 0.54, "charge": -0.61, "hydrogen_bonds_accepted": 0, "angle_from_the_leaving_atom": 155}]}, {"point": "intermediate 3", "what": "an adduct", "molecules": "Si₂H₁₁N₃OF₂ + 3 H₂O", "free_energy_at_25_C_kJ_per_mol": {"ωB97M-V": -112.5, "PBE0-D3(BJ)": -100.7, "r²SCAN-D4": -115.6, "LC-ωPBE-D3(BJ)": -111.3, "ωB97M-V in C-PCM": -93.1}, "energy_without_thermal_terms_by_ωB97M-V_kJ_per_mol": -199.5, "centre": "Si2", "centre's_charge": 1.83, "centre's_neighbours": [{"atoms": "Si2–O5", "group": "O(Si), which leaves", "length_ang": 1.742, "bond_order": 0.56, "charge": -1.02, "hydrogen_bonds_accepted": 1}, {"atoms": "Si2–N1", "group": "NH₃", "length_ang": 1.962, "bond_order": 0.45, "charge": -0.75, "hydrogen_bonds_accepted": 0, "angle_from_the_leaving_atom": 92}, {"atoms": "Si2–N3", "group": "NH₂", "length_ang": 1.801, "bond_order": 0.65, "charge": -1.0, "hydrogen_bonds_accepted": 1, "angle_from_the_leaving_atom": 92}, {"atoms": "Si2–N4", "group": "NH₃", "length_ang": 1.952, "bond_order": 0.45, "charge": -0.74, "hydrogen_bonds_accepted": 0, "angle_from_the_leaving_atom": 91}, {"atoms": "Si2–F7", "group": "F", "length_ang": 1.723, "bond_order": 0.49, "charge": -0.64, "hydrogen_bonds_accepted": 0, "angle_from_the_leaving_atom": 90}, {"atoms": "Si2–F8", "group": "F", "length_ang": 1.732, "bond_order": 0.47, "charge": -0.62, "hydrogen_bonds_accepted": 1, "angle_from_the_leaving_atom": 178}]}, {"point": "saddle 4", "what": "Between the two ends of its descents, Si2–O5 breaks.", "unstable_mode_per_cm": "112i", "that_mode_mostly_changes": ["Si2–O5"], "free_energy_at_25_C_kJ_per_mol": {"ωB97M-V": -36.6, "PBE0-D3(BJ)": -28.2, "r²SCAN-D4": -43.8, "LC-ωPBE-D3(BJ)": -32.4, "ωB97M-V in C-PCM": -23.2}, "energy_without_thermal_terms_by_ωB97M-V_kJ_per_mol": -116.4, "centre": "Si2", "centre's_charge": 1.89, "centre's_neighbours": [{"atoms": "Si2–O5", "group": "O(Si), which leaves", "length_ang": 2.721, "bond_order": 0.1, "charge": -1.06, "hydrogen_bonds_accepted": 2}, {"atoms": "Si2–N1", "group": "NH₃", "length_ang": 1.893, "bond_order": 0.51, "charge": -0.76, "hydrogen_bonds_accepted": 0, "angle_from_the_leaving_atom": 75}, {"atoms": "Si2–N3", "group": "NH₂", "length_ang": 1.698, "bond_order": 0.83, "charge": -1.06, "hydrogen_bonds_accepted": 0, "angle_from_the_leaving_atom": 177}, {"atoms": "Si2–N4", "group": "NH₃", "length_ang": 1.883, "bond_order": 0.51, "charge": -0.76, "hydrogen_bonds_accepted": 0, "angle_from_the_leaving_atom": 69}, {"atoms": "Si2–F7", "group": "F", "length_ang": 1.667, "bond_order": 0.54, "charge": -0.62, "hydrogen_bonds_accepted": 0, "angle_from_the_leaving_atom": 80}, {"atoms": "Si2–F8", "group": "F", "length_ang": 1.682, "bond_order": 0.52, "charge": -0.61, "hydrogen_bonds_accepted": 1, "angle_from_the_leaving_atom": 84}], "other_imaginary_modes_counted_as_real_per_cm": ["75i"]}, {"point": "the products' complex", "molecules": "SiH₉N₃OF⁺ + SiH₄O + F⁻ + 2 H₂O", "free_energy_at_25_C_kJ_per_mol": {"ωB97M-V": -88.9, "PBE0-D3(BJ)": -84.0, "r²SCAN-D4": -94.7, "LC-ωPBE-D3(BJ)": -88.6, "ωB97M-V in C-PCM": -78.1}, "energy_without_thermal_terms_by_ωB97M-V_kJ_per_mol": -162.0, "centre": "Si2", "centre's_charge": 1.84, "centre's_neighbours": [{"atoms": "Si2–O5", "group": "OH(Si), which leaves", "length_ang": 4.114, "bond_order": 0, "charge": -0.94, "hydrogen_bonds_accepted": 1}, {"atoms": "Si2–N1", "group": "NH₃", "length_ang": 1.955, "bond_order": 0.45, "charge": -0.76, "hydrogen_bonds_accepted": 0}, {"atoms": "Si2–N3", "group": "NH₃", "length_ang": 1.932, "bond_order": 0.48, "charge": -0.77, "hydrogen_bonds_accepted": 0}, {"atoms": "Si2–N4", "group": "NH₂", "length_ang": 1.702, "bond_order": 0.85, "charge": -1.05, "hydrogen_bonds_accepted": 0}, {"atoms": "Si2–F8", "group": "F", "length_ang": 1.65, "bond_order": 0.56, "charge": -0.61, "hydrogen_bonds_accepted": 0}, {"atoms": "Si2–O9", "group": "OH", "length_ang": 1.644, "bond_order": 0.76, "charge": -0.95, "hydrogen_bonds_accepted": 0}], "imaginary_modes_counted_as_real_per_cm": ["15i"]}], "other_minima": [{"point": "intermediate 4", "what": "an adduct", "molecules": "Si₂H₁₂N₃OF₂⁺ + OH⁻ + 2 H₂O", "free_energy_at_25_C_kJ_per_mol": {"ωB97M-V": -100.6, "PBE0-D3(BJ)": -96.8, "r²SCAN-D4": -111.9, "LC-ωPBE-D3(BJ)": -101.4, "ωB97M-V in C-PCM": -94.3}, "energy_without_thermal_terms_by_ωB97M-V_kJ_per_mol": -189.6, "centre": "Si2", "centre's_charge": 1.85, "centre's_neighbours": [{"atoms": "Si2–O5", "group": "O(Si), which leaves", "length_ang": 1.71, "bond_order": 0.6, "charge": -1.03, "hydrogen_bonds_accepted": 0}, {"atoms": "Si2–N1", "group": "NH₃", "length_ang": 1.945, "bond_order": 0.46, "charge": -0.77, "hydrogen_bonds_accepted": 0, "angle_from_the_leaving_atom": 89}, {"atoms": "Si2–N3", "group": "NH₃", "length_ang": 1.918, "bond_order": 0.49, "charge": -0.79, "hydrogen_bonds_accepted": 0, "angle_from_the_leaving_atom": 90}, {"atoms": "Si2–N4", "group": "NH₃", "length_ang": 1.954, "bond_order": 0.47, "charge": -0.77, "hydrogen_bonds_accepted": 0, "angle_from_the_leaving_atom": 176}, {"atoms": "Si2–F7", "group": "F", "length_ang": 1.699, "bond_order": 0.51, "charge": -0.63, "hydrogen_bonds_accepted": 0, "angle_from_the_leaving_atom": 94}, {"atoms": "Si2–F8", "group": "F", "length_ang": 1.691, "bond_order": 0.52, "charge": -0.64, "hydrogen_bonds_accepted": 0, "angle_from_the_leaving_atom": 95}]}], "ways_into_side_wells": [{"from": "intermediate 2", "to": "an adduct", "point": "saddle 5", "what": "Between the two ends of its descents, Si2–O9 forms.", "unstable_mode_per_cm": "114i", "that_mode_mostly_changes": ["Si2–O9"], "free_energy_at_25_C_kJ_per_mol": {"ωB97M-V": -23.1, "PBE0-D3(BJ)": -13.5, "r²SCAN-D4": -25.6, "LC-ωPBE-D3(BJ)": -22.4, "ωB97M-V in C-PCM": -10.6}, "energy_without_thermal_terms_by_ωB97M-V_kJ_per_mol": -106.2, "centre": "Si2", "centre's_charge": 1.81, "centre's_neighbours": [{"atoms": "Si2–O5", "group": "O(Si), which leaves", "length_ang": 1.684, "bond_order": 0.66, "charge": -1.02, "hydrogen_bonds_accepted": 0}, {"atoms": "Si2–N1", "group": "NH₃", "length_ang": 1.901, "bond_order": 0.48, "charge": -0.77, "hydrogen_bonds_accepted": 0, "angle_from_the_leaving_atom": 97}, {"atoms": "Si2–N3", "group": "NH₃", "length_ang": 1.933, "bond_order": 0.48, "charge": -0.78, "hydrogen_bonds_accepted": 0, "angle_from_the_leaving_atom": 87}, {"atoms": "Si2–N4", "group": "NH₂", "length_ang": 1.726, "bond_order": 0.82, "charge": -1.03, "hydrogen_bonds_accepted": 0, "angle_from_the_leaving_atom": 159}, {"atoms": "Si2–F8", "group": "F", "length_ang": 1.699, "bond_order": 0.51, "charge": -0.63, "hydrogen_bonds_accepted": 0, "angle_from_the_leaving_atom": 92}, {"atoms": "Si2–O9", "group": "OH₂", "length_ang": 2.547, "bond_order": 0.14, "charge": -0.77, "hydrogen_bonds_accepted": 0, "angle_from_the_leaving_atom": 77}]}, {"from": "an adduct", "to": "an adduct", "point": "saddle 6", "what": "Between the two ends of its descents, H22 moves from O11 to F7 and H27 moves from O9 to O11.", "unstable_mode_per_cm": "582i", "that_mode_mostly_changes": ["O11–H27", "O9–H27"], "free_energy_at_25_C_kJ_per_mol": {"ωB97M-V": -37.4, "PBE0-D3(BJ)": -37.1, "r²SCAN-D4": -51.7, "LC-ωPBE-D3(BJ)": -43.4, "ωB97M-V in C-PCM": -24.1}, "energy_without_thermal_terms_by_ωB97M-V_kJ_per_mol": -118.8, "centre": "Si2", "centre's_charge": 1.79, "centre's_neighbours": [{"atoms": "Si2–O5", "group": "O(Si), which leaves", "length_ang": 1.739, "bond_order": 0.58, "charge": -1.04, "hydrogen_bonds_accepted": 0}, {"atoms": "Si2–N1", "group": "NH₃", "length_ang": 1.959, "bond_order": 0.45, "charge": -0.76, "hydrogen_bonds_accepted": 0, "angle_from_the_leaving_atom": 86}, {"atoms": "Si2–N3", "group": "NH₃", "length_ang": 1.964, "bond_order": 0.45, "charge": -0.76, "hydrogen_bonds_accepted": 0, "angle_from_the_leaving_atom": 87}, {"atoms": "Si2–N4", "group": "NH₂", "length_ang": 1.817, "bond_order": 0.66, "charge": -1.0, "hydrogen_bonds_accepted": 1, "angle_from_the_leaving_atom": 174}, {"atoms": "Si2–F8", "group": "F", "length_ang": 1.713, "bond_order": 0.5, "charge": -0.65, "hydrogen_bonds_accepted": 0, "angle_from_the_leaving_atom": 90}, {"atoms": "Si2–O9", "group": "OH₂", "length_ang": 1.832, "bond_order": 0.47, "charge": -0.76, "hydrogen_bonds_accepted": 0, "angle_from_the_leaving_atom": 92}], "other_changing_bonds": [{"atoms": "F7–H22", "length_ang": 1.351, "bond_order": 0.25}, {"atoms": "O9–H27", "length_ang": 1.188, "bond_order": 0.44}, {"atoms": "O11–H22", "length_ang": 1.063, "bond_order": 0.59}, {"atoms": "O11–H27", "length_ang": 1.229, "bond_order": 0.4}]}, {"from": "an adduct", "to": "an adduct", "point": "saddle 7", "what": "Between the two ends of its descents, H24 moves from O10 to N4, H25 moves from O11 to O10 and H28 moves from F7 to O11.", "unstable_mode_per_cm": "1023i", "that_mode_mostly_changes": ["N4–H24", "O10–H24"], "free_energy_at_25_C_kJ_per_mol": {"ωB97M-V": -45.2, "PBE0-D3(BJ)": -47.9, "r²SCAN-D4": -63.5, "LC-ωPBE-D3(BJ)": -52.5, "ωB97M-V in C-PCM": -37.4}, "energy_without_thermal_terms_by_ωB97M-V_kJ_per_mol": -127.9, "centre": "Si2", "centre's_charge": 1.8, "centre's_neighbours": [{"atoms": "Si2–O5", "group": "O(Si), which leaves", "length_ang": 1.749, "bond_order": 0.54, "charge": -1.01, "hydrogen_bonds_accepted": 1}, {"atoms": "Si2–N1", "group": "NH₃", "length_ang": 1.956, "bond_order": 0.45, "charge": -0.76, "hydrogen_bonds_accepted": 0, "angle_from_the_leaving_atom": 90}, {"atoms": "Si2–N3", "group": "NH₃", "length_ang": 1.966, "bond_order": 0.44, "charge": -0.75, "hydrogen_bonds_accepted": 0, "angle_from_the_leaving_atom": 91}, {"atoms": "Si2–N4", "group": "NH₂", "length_ang": 1.874, "bond_order": 0.57, "charge": -0.88, "hydrogen_bonds_accepted": 1, "angle_from_the_leaving_atom": 93}, {"atoms": "Si2–F8", "group": "F", "length_ang": 1.728, "bond_order": 0.48, "charge": -0.66, "hydrogen_bonds_accepted": 0, "angle_from_the_leaving_atom": 179}, {"atoms": "Si2–O9", "group": "OH", "length_ang": 1.736, "bond_order": 0.6, "charge": -0.93, "hydrogen_bonds_accepted": 0, "angle_from_the_leaving_atom": 89}], "other_changing_bonds": [{"atoms": "N4–H24", "length_ang": 1.298, "bond_order": 0.44}, {"atoms": "F7–H28", "length_ang": 1.055, "bond_order": 0.5}, {"atoms": "O10–H24", "length_ang": 1.222, "bond_order": 0.43}, {"atoms": "O11–H28", "length_ang": 1.329, "bond_order": 0.33}]}, {"from": "intermediate 2", "to": "an adduct", "point": "saddle 8", "what": "Between the two ends of its descents, Si2–O9 forms and H25 moves from O9 to F7.", "unstable_mode_per_cm": "132i", "that_mode_mostly_changes": ["Si2–O9"], "free_energy_at_25_C_kJ_per_mol": {"ωB97M-V": -9.6, "PBE0-D3(BJ)": -0.6, "r²SCAN-D4": -11.2, "LC-ωPBE-D3(BJ)": -9.0, "ωB97M-V in C-PCM": -3.3}, "energy_without_thermal_terms_by_ωB97M-V_kJ_per_mol": -98.4, "centre": "Si2", "centre's_charge": 1.8, "centre's_neighbours": [{"atoms": "Si2–O5", "group": "O(Si), which leaves", "length_ang": 1.679, "bond_order": 0.65, "charge": -1.02, "hydrogen_bonds_accepted": 0}, {"atoms": "Si2–N1", "group": "NH₂", "length_ang": 1.737, "bond_order": 0.8, "charge": -1.03, "hydrogen_bonds_accepted": 0, "angle_from_the_leaving_atom": 162}, {"atoms": "Si2–N3", "group": "NH₃", "length_ang": 1.932, "bond_order": 0.48, "charge": -0.79, "hydrogen_bonds_accepted": 0, "angle_from_the_leaving_atom": 87}, {"atoms": "Si2–N4", "group": "NH₃", "length_ang": 1.885, "bond_order": 0.5, "charge": -0.77, "hydrogen_bonds_accepted": 0, "angle_from_the_leaving_atom": 96}, {"atoms": "Si2–F8", "group": "F", "length_ang": 1.714, "bond_order": 0.49, "charge": -0.6, "hydrogen_bonds_accepted": 1, "angle_from_the_leaving_atom": 92}, {"atoms": "Si2–O9", "group": "OH₂", "length_ang": 2.48, "bond_order": 0.16, "charge": -0.78, "hydrogen_bonds_accepted": 0, "angle_from_the_leaving_atom": 78}]}], "net_reaction": {"about": "That bond's reaction with the neutral reagent, between separate molecules in the continuum with no explicit water, each at 1 mol/L but for water, which is pure. Against eight measured equilibria, ωB97M-V's net reactions are 28 kJ/mol (109%) too favourable for the four in which HF replaces a borate's OH, and 6 (47%) off on average for the rest. Against the NBS tables (Wagman et al., J. Phys. Chem. Ref. Data 11, Suppl. 2, 1982), ωB97M-V in SMD hydrates a lone HF 14 kJ/mol (43%) too weakly, and a water 4 kJ/mol (16%) too strongly, which by itself makes the side with HF too high.", "smiles": "F + N[Si](N)(N)O[SiH3] >> N[Si](N)(N)F + O[SiH3]", "free_energy_at_25_C_kJ_per_mol": {"ωB97M-V": -39.3, "PBE0-D3(BJ)": -36.9, "r²SCAN-D4": -40.5, "LC-ωPBE-D3(BJ)": -37.2, "CCSD(T)": -36.2, "ωB97M-V in C-PCM": -35.8}, "energy_without_thermal_terms_by_ωB97M-V_kJ_per_mol": -28.2}, "other_saddles_or_held_points": {"about": "These are the structures' own B3LYP-D4 energies, with no thermal terms, above the reactants' complex. None is on the paths above.", "list": [{"between": ["intermediate 4", "intermediate 3"], "is_a_saddle": true, "energy_kJ_per_mol": -68.9, "changing_bonds_ang": ["N–H 1.33", "O–H 1.19"]}, {"between": ["the products' complex", "an adduct"], "is_a_saddle": true, "energy_kJ_per_mol": 0.4, "changing_bonds_ang": ["Si–O 3.10", "O–H 1.04", "F–H 1.40"]}, {"between": ["the reactants' complex", "intermediate 2"], "is_a_saddle": true, "energy_kJ_per_mol": 30.3, "changing_bonds_ang": ["Si–F 2.65"]}]}, "starts_in_the_search": 9775, "series": ["Si–OSiH₃, with OH or NH₂ on the centre, in which what changes is the number of NH₂ groups on the centre", "Si(NH₂)₃ bound to SiH₃ through a bridge, in which what changes is the bridge", "Si(NH₂)₃–OSiH₃ with each etchant"], "structures_ang": {"the separate cluster": ["N 0.515 0.556 1.552", "Si 0.456 -0.465 0.170", "N 1.905 -0.155 -0.669", "N 0.337 -2.172 0.287", "O -0.969 -0.055 -0.574", "Si -1.861 1.277 -0.934", "H 1.341 0.540 2.148", "H -0.322 0.682 2.118", "H 2.292 0.783 -0.733", "H 2.198 -0.735 -1.451", "H 1.093 -2.695 0.724", "H -0.562 -2.594 0.513", "H -2.486 1.834 0.292", "H -1.013 2.325 -1.558", "H -2.925 0.875 -1.884"], "the reactants' complex": ["N 0.027 1.563 -2.216", "Si -0.039 0.196 -1.210", "N 1.314 0.498 -0.023", "N -1.542 0.103 -0.463", "O 0.371 -1.241 -1.831", "Si 0.203 -2.866 -2.051", "F -0.994 1.301 3.075", "F 0.495 2.436 1.743", "O -0.926 -1.384 2.801", "O -0.585 3.808 -0.351", "O 1.514 -1.768 1.627", "H 0.928 1.869 -2.586", "H -0.692 1.667 -2.933", "H 2.211 0.721 -0.473", "H 1.088 1.283 0.633", "H -2.013 0.929 -0.103", "H -1.875 -0.750 -0.020", "H 1.043 -3.576 -1.057", "H 0.651 -3.197 -3.422", "H -1.218 -3.249 -1.870", "H -0.986 -0.405 2.886", "H -0.299 1.838 2.453", "H 0.619 -1.711 2.048", "H -1.648 -1.627 2.202", "H -0.222 3.394 0.462", "H -0.416 3.131 -1.040", "H 1.519 -2.610 1.147", "H 1.474 -0.354 0.572"], "saddle 1": ["N 0.938 -0.185 1.087", "Si 0.057 0.943 0.181", "N -1.237 1.430 1.401", "N -0.952 0.416 -1.101", "O 0.861 2.335 -0.034", "Si 1.866 3.177 -1.038", "F 1.837 0.222 -1.623", "F 1.890 -2.037 -1.946", "O 0.440 -3.541 -0.299", "O -1.949 -2.131 -0.207", "O -2.462 -0.975 2.202", "H 1.825 -0.515 0.715", "H 0.434 -0.948 1.537", "H -0.832 1.913 2.212", "H -1.948 2.062 1.011", "H -0.469 0.168 -1.965", "H -1.767 0.989 -1.325", "H 3.265 2.722 -0.879", "H 1.771 4.598 -0.627", "H 1.434 3.049 -2.448", "H 1.866 -0.903 -1.786", "H -2.280 -1.505 1.380", "H 1.005 -2.979 -0.886", "H 0.889 -3.534 0.560", "H -1.126 -2.676 -0.204", "H -1.655 -1.267 -0.588", "H -1.958 -1.412 2.904", "H -1.743 0.583 1.769"], "intermediate 1": ["N -1.322 1.104 0.759", "Si 0.050 -0.252 1.156", "N -0.132 0.132 2.886", "N -0.921 -1.450 0.359", "O 1.104 0.671 0.258", "Si 2.690 0.560 -0.163", "F 1.240 -1.428 1.528", "F -2.001 -1.142 3.895", "O 0.312 -1.941 -2.142", "O -1.826 1.350 -2.093", "O 0.527 0.534 -3.238", "H -1.023 2.036 1.059", "H -1.510 1.180 -0.260", "H -1.202 -0.600 3.455", "H -0.343 1.108 3.109", "H -1.996 2.272 -2.338", "H -1.904 -1.273 0.163", "H 3.563 0.592 1.038", "H 2.969 -0.680 -0.928", "H 3.004 1.733 -1.012", "H 0.508 -0.396 -2.893", "H 0.481 0.449 -4.202", "H -0.803 -2.413 0.673", "H -0.128 -1.752 -1.268", "H -0.981 1.114 -2.552", "H 1.182 -2.298 -1.907", "H -2.221 0.925 1.218", "H 0.684 -0.135 3.441"], "saddle 2": ["N -1.814 -0.190 0.841", "Si 0.127 -0.275 1.135", "N -0.220 -0.071 2.907", "N 0.180 -1.808 0.342", "O 0.218 1.152 0.297", "Si 1.399 2.247 -0.050", "F 1.805 -0.303 1.442", "F -1.378 2.052 3.267", "O -2.146 0.114 -2.052", "O 2.619 -0.081 -3.356", "O 0.256 -1.228 -2.428", "H -2.206 0.657 1.264", "H -2.026 -0.135 -0.173", "H -0.758 0.968 3.109", "H -0.860 -0.783 3.275", "H 2.905 0.544 -2.673", "H -0.653 -2.392 0.289", "H 1.970 2.823 1.192", "H 2.489 1.631 -0.845", "H 0.771 3.327 -0.847", "H -1.326 -0.373 -2.302", "H 0.142 -2.069 -2.899", "H 1.003 -2.387 0.501", "H 0.300 -1.473 -1.464", "H 1.789 -0.473 -2.998", "H -2.868 -0.374 -2.476", "H -2.344 -0.981 1.223", "H 0.626 -0.117 3.481"], "intermediate 2": ["N 0.798 0.944 -1.825", "Si 0.770 1.040 0.105", "N 0.775 0.898 2.025", "N 1.622 2.507 0.123", "O -0.867 0.908 0.120", "Si -2.394 1.227 -0.362", "F -1.039 -2.647 0.044", "F 1.577 -0.400 0.087", "O -0.861 -1.464 2.343", "O 1.476 -3.345 -0.021", "O -0.887 -1.360 -2.199", "H 1.743 0.864 -2.214", "H 0.267 0.098 -2.115", "H 0.249 0.039 2.283", "H 0.305 1.685 2.482", "H 1.894 -2.471 -0.005", "H 1.882 3.001 0.971", "H -2.955 2.318 0.474", "H -2.416 1.655 -1.784", "H -3.220 0.010 -0.196", "H 1.711 0.826 2.437", "H 0.505 -3.127 0.004", "H -0.958 -1.863 -1.336", "H 1.890 3.019 -0.714", "H 0.358 1.749 -2.283", "H -0.600 -2.157 2.967", "H -0.938 -1.926 1.457", "H -0.685 -2.029 -2.868"], "saddle 3": ["N 0.758 0.892 -1.874", "Si 0.800 1.281 0.007", "N 0.589 0.735 1.838", "N 1.530 2.822 0.062", "O -0.834 1.612 -0.056", "Si -2.363 1.030 -0.064", "F -0.388 -1.246 0.226", "F 2.143 0.279 0.024", "O -2.223 -2.700 1.419", "O 1.834 -2.583 0.739", "O -0.458 -1.767 -2.303", "H 0.195 1.587 -2.375", "H 1.697 0.913 -2.283", "H 0.137 -0.189 1.827", "H -0.008 1.372 2.374", "H 2.497 -1.892 0.593", "H 2.502 2.925 0.343", "H -3.264 2.202 -0.209", "H -2.602 0.116 -1.205", "H -2.693 0.348 1.210", "H 1.478 0.643 2.339", "H 0.983 -2.112 0.550", "H -0.476 -1.670 -1.312", "H 0.980 3.641 0.307", "H 0.357 -0.037 -2.106", "H -1.864 -3.598 1.442", "H -1.524 -2.161 0.966", "H 0.215 -2.442 -2.478"], "intermediate 3": ["N -1.590 -0.939 1.859", "Si -0.447 0.202 0.745", "N -0.972 -0.596 -0.782", "N 0.664 1.504 -0.191", "O 0.907 -0.881 0.915", "Si 1.976 -1.091 2.140", "F -0.005 1.002 2.206", "F -1.761 1.323 0.617", "O 0.279 -0.034 -3.128", "O -2.362 2.377 -1.883", "O 2.252 -1.379 -1.557", "H -1.412 -1.934 1.694", "H -1.458 -0.775 2.862", "H -1.969 -0.494 -0.975", "H -1.857 1.778 -2.453", "H 0.461 0.916 -3.187", "H 0.136 2.044 -0.883", "H 2.836 0.101 2.353", "H 2.853 -2.231 1.767", "H 1.296 -1.424 3.419", "H -0.227 -0.157 -2.257", "H 1.771 -1.269 -0.710", "H 1.431 1.052 -0.696", "H 1.087 2.177 0.454", "H 1.680 -0.917 -2.206", "H -2.220 2.021 -0.983", "H -2.583 -0.782 1.663", "H -0.766 -1.595 -0.802"], "saddle 4": ["N -1.733 -1.160 0.630", "Si -1.366 0.696 0.561", "N -2.842 1.523 0.701", "N 0.009 1.964 0.338", "O 1.063 -0.521 0.403", "Si 1.719 -1.020 1.793", "F -0.961 0.637 2.177", "F -1.360 0.518 -1.112", "O 2.719 0.218 -1.539", "O 0.551 0.703 -3.206", "O 0.219 -2.376 -1.261", "H 1.370 0.531 -2.684", "H -1.556 -1.572 1.552", "H -3.224 1.832 1.589", "H -0.157 0.640 -2.542", "H 3.224 -0.565 -1.802", "H 0.881 1.415 0.283", "H 2.064 0.107 2.711", "H 2.991 -1.779 1.572", "H 0.817 -1.934 2.559", "H 2.138 -0.087 -0.781", "H 0.639 -1.674 -0.680", "H 0.084 2.612 1.128", "H -0.082 2.517 -0.520", "H 0.134 -1.958 -2.131", "H -1.188 -1.703 -0.063", "H -2.724 -1.321 0.419", "H -3.429 1.758 -0.093"], "the products' complex": ["N -1.098 2.864 -2.363", "Si -0.959 1.073 -1.592", "N -0.796 -0.760 -1.002", "N -2.613 1.098 -1.188", "O -0.501 -0.905 1.987", "Si -0.369 -2.378 2.718", "F 1.598 0.233 1.100", "F -0.485 0.565 -3.088", "O 0.278 1.630 -0.662", "O 2.060 -1.549 -0.807", "O 3.462 0.125 2.969", "H -0.198 3.167 -2.749", "H -1.367 3.571 -1.670", "H -1.434 -1.383 -1.505", "H 0.160 -1.127 -1.146", "H -3.219 1.904 -1.308", "H -3.090 0.336 -0.716", "H 0.274 -3.374 1.820", "H 0.428 -2.296 3.970", "H -1.746 -2.823 3.037", "H -0.985 -0.877 0.006", "H 2.010 -0.881 -0.078", "H 0.757 1.069 0.003", "H 2.648 -1.156 -1.468", "H 2.774 0.161 2.259", "H -1.779 2.922 -3.127", "H 0.346 -0.443 1.702", "H 3.844 -0.762 2.896"], "intermediate 4": ["N 0.805 0.834 -0.326", "Si 0.740 -0.819 0.696", "N -1.136 -0.979 0.330", "N 0.243 0.243 2.259", "O 1.108 -1.685 -0.732", "Si 2.475 -2.258 -1.412", "F 2.366 -0.566 1.119", "F 0.639 -2.193 1.677", "O -0.995 0.678 -2.658", "O -1.239 2.493 1.258", "O -2.462 1.250 -0.613", "H 0.297 0.755 -1.226", "H 1.779 1.047 -0.558", "H -1.265 -1.688 -0.397", "H -1.647 -1.323 1.148", "H -1.833 2.059 0.542", "H 1.081 0.607 2.722", "H 3.214 -3.174 -0.503", "H 2.100 -3.015 -2.633", "H 3.395 -1.159 -1.809", "H -1.656 -0.114 -0.006", "H -1.804 3.092 1.765", "H -0.365 1.061 2.055", "H -0.241 -0.330 2.957", "H 0.429 1.667 0.141", "H -0.945 1.441 -3.251", "H -1.662 0.939 -1.933", "H -3.422 1.136 -0.612"], "saddle 5": ["N 2.550 0.762 0.491", "Si 0.809 0.018 0.657", "N 0.235 1.007 -0.902", "N 0.892 -1.412 -0.306", "O 0.135 1.253 1.583", "Si 0.028 1.548 3.195", "F -1.867 0.085 -2.352", "F 1.268 -0.843 2.047", "O -1.564 -0.797 1.093", "O -0.068 -0.760 -4.040", "O -2.557 -2.034 -1.132", "H 2.553 1.788 0.455", "H 3.138 0.498 1.291", "H 0.918 0.960 -1.666", "H -0.659 0.659 -1.332", "H 0.927 -2.307 0.173", "H 0.354 -1.495 -1.165", "H 1.372 1.629 3.822", "H -0.771 0.515 3.899", "H -0.648 2.860 3.352", "H 0.098 1.998 -0.688", "H -2.343 -1.209 -1.669", "H -1.960 -1.294 0.334", "H 0.575 -1.239 -3.497", "H -0.760 -0.447 -3.394", "H 3.038 0.431 -0.349", "H -2.170 -0.059 1.250", "H -3.521 -2.116 -1.152"], "saddle 6": ["N 2.463 0.720 0.094", "Si 0.749 -0.103 0.562", "N -0.166 1.066 -0.723", "N 1.030 -1.319 -0.758", "O 0.576 1.185 1.718", "Si -0.441 1.508 2.944", "F -2.054 -0.125 -2.558", "F 1.494 -1.081 1.755", "O -0.895 -0.792 0.984", "O 0.416 -0.801 -3.422", "O -2.530 -1.511 -0.644", "H 2.471 1.726 0.283", "H 3.211 0.314 0.667", "H 0.494 1.518 -1.362", "H -0.850 0.591 -1.340", "H 1.976 -1.703 -0.731", "H 0.416 -2.129 -0.661", "H -0.616 0.354 3.868", "H -1.791 1.910 2.460", "H 0.116 2.643 3.726", "H -0.665 1.823 -0.250", "H -2.375 -0.917 -1.511", "H -0.837 -1.483 1.662", "H 0.724 -0.969 -2.481", "H -0.526 -0.557 -3.276", "H 2.740 0.589 -0.884", "H -1.707 -1.146 0.193", "H -3.421 -1.314 -0.315"], "saddle 7": ["N 1.131 1.780 0.401", "Si 0.466 0.054 1.040", "N -0.296 -1.636 1.695", "N -1.301 0.603 0.747", "O 0.615 -0.599 -0.575", "Si 1.740 -1.625 -1.195", "F -0.577 2.821 -1.924", "F 0.358 0.698 2.640", "O 2.079 -0.489 1.384", "O -2.737 -0.521 -0.988", "O -0.920 0.531 -2.485", "H 0.614 2.173 -0.398", "H 1.115 2.488 1.141", "H 0.427 -2.350 1.812", "H -0.997 -2.024 1.056", "H -1.367 1.582 0.458", "H -1.812 0.575 1.633", "H 1.860 -2.876 -0.404", "H 1.267 -1.987 -2.557", "H 3.080 -1.003 -1.333", "H -0.751 -1.529 2.607", "H -3.616 -0.122 -0.908", "H 2.349 -0.336 2.299", "H -2.048 -0.013 -0.117", "H -1.771 0.180 -2.051", "H 2.106 1.691 0.104", "H -0.246 0.114 -1.888", "H -0.768 1.819 -2.196"], "saddle 8": ["N 0.917 -2.209 -0.864", "Si 0.300 -0.645 -0.431", "N 1.430 0.158 -1.776", "N -1.242 -0.537 -1.510", "O 0.158 0.890 0.234", "Si 0.335 1.722 1.626", "F 3.764 0.536 -0.530", "F -0.603 -1.341 0.849", "O 2.238 -0.578 1.115", "O -2.921 -0.294 1.869", "O -3.177 1.309 -0.355", "H 2.520 -1.500 1.204", "H 0.799 -2.968 -0.197", "H 1.556 -0.410 -2.619", "H 1.068 1.067 -2.077", "H -1.919 0.171 -1.157", "H -1.732 -1.438 -1.523", "H -0.657 2.829 1.610", "H 0.084 0.892 2.830", "H 1.689 2.322 1.727", "H 2.391 0.341 -1.373", "H -2.739 0.139 2.717", "H -2.754 2.164 -0.187", "H -2.071 -0.704 1.605", "H 2.940 -0.142 0.524", "H 1.815 -2.301 -1.333", "H -1.052 -0.305 -2.490", "H -3.137 0.833 0.509"]}, "run_times": ["search by a learned potential (OrbMol-v2) plus a model of solvation (28 atoms): 749 s on 32 vCPUs (AMD EPYC).", "convergence of saddles, with the descents to their ends, by B3LYP-D4 in C-PCM water, in PySCF, 12 runs (28 atoms): 315 to 812 s each on 8 vCPUs (AMD EPYC, Intel Xeon).", "relaxation of the lowest candidates by B3LYP-D4 in C-PCM water, in PySCF, 7 runs (28 atoms): 51 to 665 s each on 8 vCPUs (AMD EPYC, Intel Xeon).", "vibrations by B3LYP-D4 in C-PCM water, in PySCF, 15 runs (15 to 28 atoms): 116 to 1,457 s each on 16 vCPUs (AMD EPYC, Intel Xeon).", "def2-TZVPD single points in PySCF, in four functionals in SMD water, and in ωB97M-V also in C-PCM and a vacuum, 22 runs (2 to 28 atoms): 11 to 1,153 s each on 4 vCPUs (AMD EPYC, Intel Xeon).", "search by a learned potential (OrbMol-v2) plus a model of solvation, 4 runs (11 to 15 atoms): 122 to 165 s each on 16 vCPUs (AMD EPYC).", "relaxation of the lowest candidates by B3LYP-D4 in C-PCM water, in PySCF, 6 runs (2 to 15 atoms): 12 to 290 s each on 4 vCPUs (AMD EPYC, Intel Xeon).", "vibrations by B3LYP-D4 in C-PCM water, in PySCF, 5 runs (2 to 13 atoms): 7 to 180 s each on 4 vCPUs (AMD EPYC).", "search by a learned potential (OrbMol-v2) plus a model of solvation, 2 runs (2 to 6 atoms): 11 to 18 s each on 4 vCPUs (AMD EPYC)."]}